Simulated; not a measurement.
{"material": "amorphous Ba₀.₈Ge₀.₂O₁.₂ on GaSb", "family": "amorphous insulators on silicon, germanium and other cubic channels", "design": {"channel": "GaSb", "host": "Ba", "guest": "Ge", "share": 0.2, "nitrogen": 0}, "what": "one cell of amorphous Ba₀.₈Ge₀.₂O₁.₂", "formula": "Ba36Ge9O54", "method": "Quenched from the melt with the learned potential PET-MAD, which also gave the vibrations, and relaxed with its cell in r²SCAN (our DFT code). The gap with vibrations is from one snapshot, so its difference from the gap at rest is noisy. A gap is at Γ. It passes over one filled level for every 20 anions, and up to as many empty ones that are spread over fewer than ten atoms. Our DFT code is version 0.2.0, and VASP is version 6.6.1, in our patched build r10. PET-MAD gives forces in two ways, as the gradient of its energy and by a quicker direct prediction, which needn't agree with it. This cell was quenched with the gradient, and the glasses in the method's own check against measurements with the direct forces. The optical permittivity is from r²SCAN in VASP.", "check_against_measurements": {"summary": "This method failed its check, against internal photoemission from one group on 12 channels and photoemission from seven groups on silicon. Between channels, a change in the insulator's conduction edge over the channel's valence edge was 0.68 eV off (root mean square), where 0.5 was allowed and predicting no change gives 0.70. A change of insulator was 0.69 eV off for electrons, against 0.64, and 0.87 for holes, against 0.92. Without silica, both were about twice as far off as predicting no change. Against internal photoemission, the conduction edges of insulators other than silica lay 0.5 eV too low on silicon, on average, and 0.5 eV too high on germanium. Barriers for holes were 0.7 eV too high on average, and Al₂O₃'s and HfO₂'s on silicon 0.9 to 2.3 eV too high. Nine of the alloy channels weren't compared, SiGe among them. The channel's gap, which the barrier for electrons subtracts, is unchecked, as are the density, the permittivity and the bonds.", "properties": {}}, "caveats": ["By our own rule, a cell is partly crystallised if its cations' strongest Bragg peak is over half a perfect crystal's. Glassy ones have 0.15 to 0.4 of it, and some lie between.", "The hybrid's gaps of these glasses can miss those of real films by about 2 eV either way. Silica's is 9.9 eV against a measured 8.9 (Afanas'ev and Stesmans, 2000)."], "quench_ps": 13.8, "partly_crystallised": false, "density_g_cm3": 4.945, "optical_permittivity_zz": 3.234, "gap_ev": {"r2scan": 2.856, "hse06": 3.755, "dielectric_dependent_pbe0": 4.972, "dielectric_dependent_pbe0_with_vibrations": 4.795}, "cations": {"Ba": {"anions_around": 5.333, "median_bond_angstrom": 2.708}, "Ge": {"anions_around": 4.0, "median_bond_angstrom": 1.763}}, "largest_force_left_ev_angstrom": 0.131, "structure_from_learned_potential": {"lattice_angstrom": [[12.98, 0.0, 0.0], [0.0, 12.98, 0.0], [0.0, 0.0, 12.98]], "sites_fractional": [["Ba", 0.0842, 0.2298, 0.759], ["Ba", 0.5834, 0.5452, 0.3815], ["O", 0.5954, 0.2946, 0.7631], ["Ba", 0.2066, 0.9755, 0.9969], ["Ba", 0.5235, 0.0159, 0.5987], ["O", 0.0339, 0.7304, 0.7462], ["Ba", 0.1123, 0.5514, 0.6958], ["Ba", 0.3381, 0.6487, 0.8618], ["O", 0.1236, 0.8323, 0.1302], ["O", 0.7443, 0.6461, 0.3218], ["Ba", 0.3999, 0.8489, 0.416], ["O", 0.2541, 0.8325, 0.8731], ["Ge", 0.9244, 0.0156, 0.8803], ["Ba", 0.8982, 0.3129, 0.9907], ["O", 0.3197, 0.1642, 0.2574], ["O", 0.0096, 0.6048, 0.2764], ["O", 0.2277, 0.6618, 0.2334], ["Ba", 0.9796, 0.1597, 0.4826], ["O", 0.6911, 0.222, 0.9491], ["O", 0.206, 0.4205, 0.0281], ["Ba", 0.8951, 0.6037, 0.4475], ["Ba", 0.3482, 0.606, 0.5073], ["Ge", 0.6402, 0.3329, 0.8843], ["O", 0.48, 0.6934, 0.3431], ["O", 0.0238, 0.0141, 0.3643], ["O", 0.3963, 0.4215, 0.481], ["O", 0.3068, 0.5481, 0.6873], ["O", 0.8375, 0.2748, 0.621], ["Ba", 0.7417, 0.1493, 0.7536], ["O", 0.5967, 0.1539, 0.2461], ["Ba", 0.4572, 0.9039, 0.8776], ["O", 0.5498, 0.5921, 0.5974], ["Ba", 0.4559, 0.4148, 0.6614], ["O", 0.2142, 0.8557, 0.3344], ["Ba", 0.886, 0.8167, 0.6542], ["Ba", 0.3569, 0.5074, 0.1459], ["Ba", 0.4275, 0.0407, 0.166], ["Ba", 0.4417, 0.27, 0.3632], ["O", 0.8603, 0.9811, 0.9952], ["Ba", 0.053, 0.7477, 0.9466], ["O", 0.7387, 0.425, 0.8787], ["O", 0.4014, 0.1904, 0.6339], ["Ba", 0.9532, 0.3643, 0.2705], ["Ba", 0.1892, 0.3675, 0.4703], ["Ba", 0.2068, 0.0659, 0.3865], ["Ba", 0.721, 0.8343, 0.8785], ["O", 0.7991, 0.4127, 0.1513], ["O", 0.5645, 0.0381, 0.7815], ["O", 0.5183, 0.8097, 0.5792], ["O", 0.0576, 0.3994, 0.8546], ["O", 0.9916, 0.5193, 0.0156], ["O", 0.4542, 0.6296, 0.0322], ["O", 0.7088, 0.7427, 0.6728], ["O", 0.3149, 0.9954, 0.5718], ["O", 0.531, 0.9587, 0.3322], ["O", 0.1821, 0.4559, 0.276], ["Ba", 0.7249, 0.2757, 0.4364], ["Ba", 0.6887, 0.0446, 0.0626], ["O", 0.2494, 0.094, 0.7641], ["O", 0.5916, 0.8922, 0.0193], ["Ba", 0.0124, 0.8321, 0.3343], ["O", 0.1508, 0.5933, 0.4431], ["O", 0.1826, 0.1727, 0.5714], ["O", 0.5372, 0.3841, 0.956], ["Ge", 0.6347, 0.0491, 0.3271], ["Ge", 0.9097, 0.3864, 0.5888], ["Ge", 0.5767, 0.7122, 0.6571], ["O", 0.5287, 0.7164, 0.7868], ["Ge", 0.1387, 0.5796, 0.3078], ["Ge", 0.1081, 0.4776, 0.9567], ["O", 0.1031, 0.2437, 0.3589], ["O", 0.8535, 0.2043, 0.34], ["O", 1.0, 0.228, 0.1255], ["O", 0.7344, 0.9808, 0.266], ["O", 0.041, 0.3537, 0.6054], ["O", 0.3419, 0.8512, 0.1604], ["O", 0.8786, 0.4033, 0.4564], ["Ba", 0.5209, 0.7601, 0.1547], ["Ba", 0.1803, 0.2767, 0.1709], ["O", 0.897, 0.5095, 0.6423], ["O", 0.6486, 0.0923, 0.4555], ["Ge", 0.2274, 0.8005, 0.2107], ["O", 0.8803, 0.7984, 0.4683], ["Ba", 0.6329, 0.3296, 0.137], ["O", 0.155, 0.5895, 0.8946], ["Ba", 0.9219, 0.0766, 0.2137], ["Ba", 0.6046, 0.5806, 0.9219], ["Ba", 0.8459, 0.5961, 0.1414], ["Ba", 0.6992, 0.8123, 0.4041], ["O", 0.0475, 0.9588, 0.872], ["O", 0.782, 0.6711, 0.9571], ["O", 0.8438, 0.9688, 0.7794], ["O", 0.3806, 0.056, 0.9818], ["Ba", 0.4352, 0.1803, 0.8458], ["Ge", 0.2881, 0.1153, 0.6344], ["O", 0.9297, 0.1499, 0.8577], ["Ba", 0.166, 0.8919, 0.7218], ["Ba", 0.8767, 0.5501, 0.834], ["O", 0.504, 0.412, 0.2522]]}, "structure_after_r2scan": {"lattice_angstrom": [[13.353, -0.314, 0.074], [-0.314, 12.906, 0.243], [0.074, 0.243, 12.603]], "sites_fractional": [["Ba", 0.0873, 0.2564, 0.7313], ["Ba", 0.5634, 0.5178, 0.3444], ["O", 0.7027, 0.343, 0.7635], ["Ba", 0.1823, 0.0538, 0.9613], ["Ba", 0.5161, 0.9938, 0.5969], ["O", 0.0561, 0.7858, 0.638], ["Ba", 0.0916, 0.5903, 0.6405], ["Ba", 0.2845, 0.5807, 0.8581], ["O", 0.1417, 0.8972, 0.107], ["O", 0.7054, 0.6721, 0.2913], ["Ba", 0.3721, 0.816, 0.3995], ["O", 0.2337, 0.7649, 0.879], ["Ge", 0.9361, 0.9996, 0.8827], ["Ba", 0.9387, 0.239, 0.018], ["O", 0.3396, 0.1632, 0.2639], ["O", 0.0113, 0.6113, 0.3417], ["O", 0.1705, 0.7026, 0.2122], ["Ba", 0.9824, 0.1845, 0.4435], ["O", 0.6856, 0.1999, 0.947], ["O", 0.185, 0.4692, 0.0128], ["Ba", 0.8375, 0.5901, 0.4203], ["Ba", 0.3819, 0.5909, 0.5394], ["Ge", 0.6596, 0.3241, 0.8949], ["O", 0.4454, 0.6618, 0.3236], ["O", 0.0318, 0.0156, 0.3976], ["O", 0.4507, 0.4137, 0.4956], ["O", 0.2618, 0.5228, 0.6781], ["O", 0.8995, 0.2668, 0.6261], ["Ba", 0.7738, 0.1471, 0.7405], ["O", 0.5885, 0.1465, 0.2347], ["Ba", 0.4017, 0.8322, 0.9571], ["O", 0.5398, 0.5887, 0.6735], ["Ba", 0.5165, 0.3758, 0.6745], ["O", 0.2131, 0.8954, 0.32], ["Ba", 0.87, 0.7796, 0.6929], ["Ba", 0.3453, 0.5772, 0.1711], ["Ba", 0.4223, 0.0246, 0.1649], ["Ba", 0.4558, 0.2495, 0.3878], ["O", 0.893, 0.0096, 0.0155], ["Ba", 0.0721, 0.7498, 0.9811], ["O", 0.7121, 0.4203, 0.9758], ["O", 0.4273, 0.1813, 0.662], ["Ba", 0.0089, 0.4029, 0.258], ["Ba", 0.2269, 0.3843, 0.4678], ["Ba", 0.2162, 0.0786, 0.4009], ["Ba", 0.6696, 0.8734, 0.8638], ["O", 0.6895, 0.4148, 0.2318], ["O", 0.6077, 0.0307, 0.7603], ["O", 0.4715, 0.7785, 0.5742], ["O", 0.0249, 0.3686, 0.8795], ["O", 0.9662, 0.4754, 0.0562], ["O", 0.4873, 0.6491, 0.0411], ["O", 0.6696, 0.7877, 0.6489], ["O", 0.3138, 0.0092, 0.5848], ["O", 0.5195, 0.9507, 0.3525], ["O", 0.1855, 0.4985, 0.2928], ["Ba", 0.7539, 0.2638, 0.3323], ["Ba", 0.7179, 0.0505, 0.0952], ["O", 0.236, 0.1125, 0.7671], ["O", 0.5867, 0.924, 0.0453], ["Ba", 0.0375, 0.8235, 0.4416], ["O", 0.2003, 0.6614, 0.444], ["O", 0.2292, 0.2081, 0.5645], ["O", 0.528, 0.3412, 0.8975], ["Ge", 0.6132, 0.0518, 0.3387], ["Ge", 0.9272, 0.3897, 0.5647], ["Ge", 0.5504, 0.7272, 0.6732], ["O", 0.5111, 0.7573, 0.8023], ["Ge", 0.1419, 0.6182, 0.3287], ["Ge", 0.0646, 0.4731, 0.9586], ["O", 0.1297, 0.2663, 0.3413], ["O", 0.9025, 0.2165, 0.2347], ["O", 0.1038, 0.1781, 0.0837], ["O", 0.7254, 0.9963, 0.3053], ["O", 0.06, 0.3954, 0.5633], ["O", 0.3451, 0.8258, 0.165], ["O", 0.8838, 0.3848, 0.4319], ["Ba", 0.5664, 0.7655, 0.1793], ["Ba", 0.2368, 0.2957, 0.1701], ["O", 0.8908, 0.5052, 0.6208], ["O", 0.6153, 0.1247, 0.4542], ["Ge", 0.2179, 0.8364, 0.1983], ["O", 0.8583, 0.7656, 0.4946], ["Ba", 0.5571, 0.3274, 0.1202], ["O", 0.0611, 0.5812, 0.8669], ["Ba", 0.0044, 0.0405, 0.1981], ["Ba", 0.5875, 0.5815, 0.8935], ["Ba", 0.7858, 0.5534, 0.1089], ["Ba", 0.698, 0.8209, 0.4301], ["O", 0.0394, 0.9203, 0.8735], ["O", 0.7677, 0.6467, 0.9082], ["O", 0.8414, 0.9546, 0.7972], ["O", 0.3659, 0.0289, 0.9791], ["Ba", 0.4846, 0.1299, 0.8627], ["Ge", 0.3032, 0.1302, 0.6468], ["O", 0.9669, 0.1296, 0.8409], ["Ba", 0.1836, 0.8908, 0.7275], ["Ba", 0.8531, 0.4931, 0.8271], ["O", 0.4346, 0.406, 0.2316]]}, "run_times": ["r²SCAN and HSE06 on the channel's crystal in our DFT code (8 atoms): 64 s on 16 vCPUs (AMD EPYC).", "melt and quench of the insulator on the channel with PET-MAD, 10 runs (243 atoms): 666 to 3,093 s each on 16 vCPUs (AMD EPYC, Intel Xeon).", "r²SCAN relaxation of the stack in our DFT code, 10 runs (243 atoms): 465 to 885 s each on 16 vCPUs (AMD EPYC, Intel Xeon).", "melt, quench and vibrations of the glass with PET-MAD, on its energy's gradient, 6 runs (99 atoms): 2,033 to 2,617 s each on 4 vCPUs (Intel Xeon).", "r²SCAN relaxation of the glass in our DFT code, 6 runs (99 atoms): 360 to 919 s each on 16 vCPUs (AMD EPYC, Intel Xeon).", "levels of the glass in our DFT code, once with HSE06 and twice with dielectric-dependent PBE0, 6 runs (99 atoms): 356 to 671 s each on 16 vCPUs (AMD EPYC, Intel Xeon)."]}